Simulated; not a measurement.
{"formula": "Ti8WSb2", "space_group": "Immm", "property": "magnetic ground state among collinear orders", "method": {"name": "r²SCAN", "program": "dft", "known_error": "On metals with no moment on V to Ni or in an f shell in our tests, it told rightly whether a magnet has a net moment or is an antiferromagnet in 4 of 7, gave moments to 7 of 18 that have no magnetic order, and made weak magnets' moments several times too large. Its competing phases and elements may have used any of our builds. Put on one zero, their energies agreed within 0.13 meV per atom in nine of ten, but about one magnetic run in fifty ended in another state."}, "notes": ["The moments are spins alone, and a site's is that within a sphere whose radius is about 0.4 of its atom's shortest bond.", "A label such as Ti2 counts that element's sites, in the structure's order.", "The values with spin–orbit coupling rest on a further run, with no atom moved and the spins started along c. All the others leave it out."], "caution": "Some of these results are doubtful; see the notes after them.", "values": {"magnetic_order": "antiferromagnetic", "kind_of_order_is_decided_in_this_method": true, "net_moment_μB_per_formula_unit": 0.0, "site_moments_μB": {"Ti2": [0.62, -0.62], "Ti3": [0.03, -0.03]}, "with_spin_orbit": {"sizes_of_spin_moments_μB": {"Ti": {"from": 0.0, "to": 0.63}}}, "without_it_on_the_same_k_points": {"sizes_of_spin_moments_μB": {"Ti": {"from": 0.0, "to": 0.63}}}, "list_of_orders": [{"order": "the ground state's order (spins opposed in all of the Ti2–Ti2 pairs at 4.47 Å and all at 4.57 Å)", "energy_meV_per_magnetic_atom": -7.8}, {"order": "spins opposed in half of the Ti1–Ti2 pairs at 2.77 Å, half of the Ti2–Ti2 pairs at 4.47 Å and all at 4.57 Å", "energy_meV_per_magnetic_atom": -7.1}, {"order": "spins opposed in none of the Ti2–Ti2 pairs at 4.47 Å and all at 4.57 Å", "energy_meV_per_magnetic_atom": -1.2}, {"order": "no moments", "energy_meV_per_magnetic_atom": 0}]}, "structure": {"cell": {"a": 4.661, "b": 6.306, "c": 13.449}, "sites": [["Ti", "4g", 0, 0.2504, 0], ["Ti", "4i", 0, 0, 0.1692], ["Ti", "8l", 0, 0.2394, 0.359], ["W", "2b", 0, 0.5, 0.5], ["Sb", "4j", 0.5, 0, 0.3167]], "relaxed_in": "r²SCAN", "starting_structure": "a calculated one from the Alexandria database"}, "ground_state": {"method": "r²SCAN", "program": "dft", "energy_above_hull_meV_per_atom": 90}, "notes_on_the_results": {"notes": ["By their coarse meshes of k-points, the list's energies can be several meV off.", "Spins are opposed in all of the Ti2–Ti2 pairs at 4.48 Å and in all at 4.55 Å. The spins form alternating (001) layers, 2.2 to 4.6 Å apart. Only some starts reach its moments, and DFT often gives such a metal moments that the real one lacks, so this one's may not be real.", "This is the lowest state found from 13 collinear starts. The list's distances and energies, per magnetic atom, are from rougher runs with fewer k-points, on the structure relaxed from parallel spins. With the two compared states relaxed and with the full k-points, this state lies 9.0 meV per magnetic atom below the state without moments. The atoms that count as magnetic here are 1/4 of the Ti."]}}